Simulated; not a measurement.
{"formula": "La2NiPdO6", "space_group": "P2_1/c", "property": "Bader charges", "method": {"name": "r²SCAN+U (U = 2.4 eV on Ni), with Bader's analysis of the density", "program": "our DFT code", "known_error": "In our tests on over 100 crystals, our DFT code's and VASP's mean charges of an element differed by 0.01 e in the median, and by about 0.3 e at most, in perchlorates, where our DFT code's match a calculation with all the electrons."}, "notes": ["A Bader charge is not an oxidation state: in a salt it's usually smaller, and in an alloy it also counts how the atoms share the space.", "Our own script averages the atoms' charges, and gives any maximum of the density on a bond between two like atoms of a non-metal or metalloid to those atoms.", "The remaining notes are on the crystal's structure and ground state.", "In our tests on oxides of divalent Mn or Ni, the gap in r²SCAN with a U was mostly too narrow, by up to 1.8 eV.", "r²SCAN+U can choose the wrong magnetic order, or give one to a crystal that really has none."], "structure": {"cell": {"a": 5.564, "b": 5.619, "c": 9.641, "beta": 125.22}, "sites": [["La", "4e", 0.2403, 0.0441, 0.7495], ["Ni", "2a", 0, 0, 0], ["Pd", "2d", 0.5, 0, 0.5], ["O", "4e", 0.167, 0.2079, 0.4559], ["O", "4e", 0.2488, 0.7116, 0.4555], ["O", "4e", 0.3342, 0.0171, 0.2516]], "relaxed_in": "r²SCAN+U (U = 2.4 eV on Ni)", "starting_structure": "a calculated one from the Alexandria database"}, "values": {"mean_charges_e": {"La": 2.17, "Ni": 1.35, "Pd": 1.42, "O": -1.18}, "mean_basin_volumes_Å3": {"La": 17.4, "Ni": 8.2, "Pd": 10.6, "O": 11.6}}, "ground_state": {"method": "r²SCAN+U", "program": "our DFT code", "energy_above_hull_meV_per_atom": 0, "magnetic_order": "antiferromagnetic"}, "run_times": {"this_property": ["Our DFT code, r²SCAN+U single point with Bader charges (40 atoms, 80 k-points, spin-polarised): 77 s on 16 vCPUs (AMD EPYC)."]}}